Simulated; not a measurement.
{"material": "amorphous Si₃₂Ge₂₅Se₄₃", "family": "infrared chalcogenide glasses", "design": {"base": "Se", "second": "Ge", "second_percent": 25, "third": "Si", "third_percent": 32, "fourth": null, "fourth_percent": 0}, "nominal_atomic_percent": {"Ge": 25.0, "Se": 43.0, "Si": 32.0}, "method": "One cell of this glass, which learned potentials quenched from the melt and DFT then relaxed. One cell's values scatter about the glass's. The melts were cooled under a load, which was chosen to bring six trial glasses near their measured densities. So fast a quench leaves more disorder than a real glass has, and the composition may really crystallise or unmix. VASP then calculated the cells in r²SCAN+rVV10 at one k-point, without spin. A learned potential proposes how the ions follow a strain or a field, and directions in which it slides are pinned. That can leave one cell's modulus a fifth too high. The moduli are Voigt's averages, an upper bound. Neighbours are counted within 0.4 Å of the sum of their covalent radii but not across four-membered rings, and their means are over the atoms. The mean bond length averages each kind of bond's median. The formation energy is from the elements' crystals and molecules, with no correction. The electrons' responses are plain r²SCAN's. The spectrum is of independent electrons on a finer mesh, with the empty bands raised by HSE06's shift. Tauc's line is fitted where α is 100,000 to 400,000 per cm. The index is at 1550 nm, from that spectrum alone. The index leaves out the defects' absorption, below the Tauc gap or under 0.25 eV in r²SCAN. A nearly gapless cell's index can be a fifth from the others'.", "check_against_measurements": {"summary": "Against measurements on chalcogenide films and glasses, this method's mean error, and its root-mean-square error in a change, were: density 3% low and 4% (32 cases, and 1 with no value); Young's modulus 14% low and 20% (32 cases); index 7% high and 11% (18 cases); dielectric constant κ 4% high and 24% (8 cases, and 2 with no value); Tauc gap 22% low and 29% (27 cases). Over amorphous materials of all sorts, they were 1% high and 2% for 50 bond lengths, and 1% high and 13% for 53 coordination numbers. Between like materials the Tauc gap did no better than predicting no change. There were too few cases to judge dielectric constant κ. No formation energy or thermal conductivity was compared.", "properties": {"density": {"bar": "met", "least_change_taken_as_resolved": "10%"}, "Young's modulus": {"bar": "missed, with an error in a change of 20%, against a bar of 13% and 44% for predicting no change", "least_change_taken_as_resolved": "22%"}, "refractive index": {"bar": "missed, with an error in a change of 11%, against a bar of 3.5% and 22% for predicting no change", "least_change_taken_as_resolved": "13%"}, "mean bond length": {"bar": "missed, with an error in a change of 2.7% among films, against a bar of 2% and 22% for predicting no change", "least_change_taken_as_resolved": "4%"}, "mean coordination number": {"bar": "missed, with an error in a change of 13% (15% among films), against a bar of 10% and 69% for predicting no change", "least_change_taken_as_resolved": "17%"}}, "failed": {"Tauc gap, between like materials": "an error in a change of 29%, against a bar of 9% and 24% for predicting no change"}}, "atoms_in_the_cell": {"Ge": 25, "Se": 43, "Si": 32}, "density_g_per_cm3": 3.912, "youngs_modulus_gpa": 40.306, "mean_coordination": 3.14, "mean_bond_length_angstrom": 2.379, "formation_energy_ev_per_atom": -0.145, "bulk_modulus_gpa": 27.195, "shear_modulus_gpa": 16.084, "failures": [], "structure_from_the_learned_potential": {"cubic_cell_side_angstrom": 13.748, "positions_angstrom": {"Ge": [[5.565, 7.886, 3.008], [10.887, 3.067, 8.125], [13.694, 2.404, 10.284], [2.588, 9.573, 7.476], [4.383, 6.754, 6.153], [0.958, 4.143, 8.737], [12.236, 3.131, 6.071], [8.549, 12.508, 10.557], [0.064, 0.136, 7.69], [13.475, 7.827, 5.069], [3.521, 8.393, 4.51], [11.197, 9.283, 9.807], [2.654, 5.14, 0.79], [12.878, 5.123, 13.331], [1.733, 3.391, 5.078], [0.605, 8.179, 7.547], [5.715, 9.047, 0.647], [3.771, 2.402, 11.339], [12.743, 4.576, 1.993], [1.906, 0.999, 10.734], [0.515, 6.538, 9.445], [2.739, 11.357, 9.19], [1.962, 11.377, 5.801], [1.343, 4.647, 2.898], [11.9, 6.885, 10.212]], "Se": [[13.626, 11.744, 1.18], [11.179, 13.182, 10.388], [2.198, 6.747, 11.174], [6.532, 13.211, 0.996], [4.634, 4.027, 9.84], [7.41, 8.661, 9.663], [3.587, 10.127, 0.588], [11.684, 2.481, 2.436], [10.814, 12.156, 3.74], [1.052, 1.615, 0.566], [5.546, 0.785, 11.461], [0.36, 0.012, 3.931], [0.536, 10.131, 4.055], [8.041, 5.382, 7.373], [3.848, 1.162, 3.067], [7.543, 6.786, 3.938], [7.562, 10.095, 13.254], [0.732, 11.148, 10.471], [4.804, 11.413, 3.981], [8.879, 2.877, 4.74], [4.791, 5.744, 1.997], [4.569, 10.856, 10.694], [10.074, 12.86, 0.27], [3.688, 1.249, 7.384], [10.937, 9.119, 6.39], [7.246, 1.818, 8.056], [8.72, 4.839, 10.842], [7.803, 10.008, 5.349], [11.223, 5.849, 3.388], [1.626, 6.996, 3.529], [9.748, 12.866, 6.82], [7.285, 0.021, 4.435], [10.919, 9.336, 1.629], [11.655, 10.36, 11.928], [6.232, 3.523, 13.353], [10.656, 2.249, 12.749], [5.545, 7.243, 12.514], [5.546, 3.701, 5.057], [8.469, 6.069, 0.858], [0.169, 4.816, 6.406], [6.053, 12.193, 7.66], [4.382, 8.114, 8.101], [0.544, 8.502, 0.348]], "Si": [[12.892, 11.922, 4.69], [3.661, 4.445, 6.145], [8.002, 13.361, 8.277], [8.744, 3.199, 7.047], [1.112, 6.491, 13.149], [12.084, 8.764, 13.485], [9.277, 10.584, 7.016], [3.369, 1.311, 0.825], [3.64, 11.661, 12.601], [4.738, 13.532, 13.356], [6.499, 5.702, 5.682], [7.65, 8.254, 11.874], [3.254, 3.402, 8.153], [12.191, 3.568, 11.668], [11.394, 11.563, 1.623], [9.019, 10.313, 9.365], [12.585, 9.781, 7.91], [0.228, 1.464, 5.688], [6.334, 5.631, 0.288], [10.923, 3.719, 4.19], [1.582, 12.668, 11.931], [5.547, 13.371, 3.033], [10.892, 4.693, 10.013], [0.026, 13.45, 13.443], [13.471, 11.712, 6.905], [2.268, 13.727, 8.649], [12.09, 1.162, 9.032], [9.122, 6.485, 12.416], [3.913, 3.307, 13.531], [6.512, 11.867, 5.449], [11.552, 0.169, 12.631], [11.418, 6.799, 12.557]]}}, "structure_relaxed_by_dft": {"cubic_cell_side_angstrom": 13.74, "positions_angstrom": {"Ge": [[5.51, 8.134, 2.912], [10.82, 3.04, 8.149], [13.692, 2.418, 10.267], [2.629, 9.612, 7.418], [4.369, 6.784, 6.188], [0.977, 4.175, 8.743], [12.174, 3.088, 6.093], [8.548, 12.474, 10.612], [0.056, 0.131, 7.687], [13.484, 7.953, 4.992], [3.488, 8.305, 4.493], [11.246, 9.313, 9.814], [2.756, 5.155, 0.813], [12.907, 5.127, 13.295], [1.658, 3.423, 5.07], [0.671, 8.177, 7.464], [5.099, 8.878, 0.381], [3.832, 2.47, 11.347], [12.763, 4.562, 1.957], [1.94, 1.072, 10.736], [0.546, 6.585, 9.433], [2.777, 11.38, 9.191], [2.123, 11.478, 5.805], [1.35, 4.584, 2.843], [11.906, 6.89, 10.15]], "Se": [[13.632, 11.744, 1.171], [11.196, 13.138, 10.402], [2.2, 6.949, 11.149], [6.522, 13.237, 0.959], [4.611, 4.08, 9.774], [7.488, 8.61, 9.643], [3.406, 10.689, 0.936], [11.601, 2.514, 2.397], [10.857, 12.039, 3.784], [1.012, 1.654, 0.59], [5.582, 0.826, 11.392], [0.291, 0.08, 3.87], [0.72, 10.187, 4.018], [8.009, 5.358, 7.357], [3.794, 1.047, 3.06], [7.437, 6.855, 3.921], [7.252, 9.899, 13.262], [0.731, 11.212, 10.434], [4.899, 11.294, 3.978], [8.86, 2.881, 4.713], [4.833, 5.848, 1.975], [4.477, 10.803, 10.825], [10.064, 12.845, 0.306], [3.656, 1.276, 7.326], [10.951, 9.111, 6.405], [7.218, 1.774, 8.023], [8.757, 4.784, 10.858], [7.855, 10.011, 5.399], [11.323, 5.86, 3.423], [1.622, 6.921, 3.551], [9.784, 12.873, 6.874], [7.223, 0.039, 4.454], [10.933, 9.298, 1.618], [11.697, 10.354, 11.966], [6.258, 3.309, 0.056], [10.604, 2.258, 12.683], [5.784, 6.587, 11.997], [5.499, 3.702, 5.034], [8.515, 5.939, 0.83], [0.078, 4.809, 6.472], [6.067, 12.142, 7.704], [4.429, 8.152, 8.122], [0.561, 8.412, 0.464]], "Si": [[12.978, 11.904, 4.665], [3.622, 4.471, 6.092], [8.011, 13.333, 8.316], [8.703, 3.183, 7.025], [1.179, 6.479, 13.133], [12.129, 8.734, 13.48], [9.314, 10.583, 7.072], [3.314, 1.284, 0.84], [3.537, 11.758, 12.691], [4.742, 13.593, 13.295], [6.471, 5.722, 5.644], [7.553, 8.139, 11.885], [3.233, 3.41, 8.111], [12.195, 3.572, 11.645], [11.411, 11.534, 1.642], [9.042, 10.297, 9.414], [12.637, 9.77, 7.891], [0.197, 1.456, 5.676], [6.364, 5.542, 0.216], [10.905, 3.726, 4.191], [1.541, 12.745, 11.913], [5.538, 13.279, 2.999], [10.893, 4.7, 9.982], [13.735, 13.481, 13.455], [13.553, 11.684, 6.886], [2.279, 0.016, 8.653], [12.07, 1.145, 9.041], [9.132, 6.468, 12.413], [3.956, 3.278, 13.597], [6.541, 11.85, 5.487], [11.514, 0.179, 12.648], [11.429, 6.794, 12.508]]}}, "run_times": ["melt and quench on a learned NEP in LAMMPS, and an anneal on PET-MAD-S 1.6, 6 runs (100 atoms): 1,184 to 1,208 s each on 4 vCPUs (AMD EPYC).", "r²SCAN+rVV10 relaxation in VASP, 6 runs (100 atoms): 371 to 1,077 s each on 16 vCPUs (AMD EPYC, Intel Xeon).", "r²SCAN response to a field in VASP, 4 runs (100 atoms): 1,018 to 1,709 s each on 16 vCPUs (AMD EPYC, Intel Xeon).", "r²SCAN+rVV10 force constants in VASP, 4 runs (100 atoms): 380 to 569 s each on 16 vCPUs (AMD EPYC, Intel Xeon).", "r²SCAN+rVV10 elastic constants in VASP, 6 runs (100 atoms): 763 to 917 s each on 16 vCPUs (AMD EPYC, Intel Xeon).", "HSE06 levels in VASP, 4 runs (100 atoms): 132 to 202 s each on 16 vCPUs (Intel Xeon).", "r²SCAN optical spectrum in VASP, 4 runs (100 atoms): 357 to 447 s each on 16 vCPUs (AMD EPYC, Intel Xeon)."]}